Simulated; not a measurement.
{"formula": "Na3Y(CO3)3", "space_group": "Ama2", "property": "infrared spectrum", "method": {"name": "r²SCAN, from the harmonic vibrations at Γ and the Born charges", "program": "dft", "known_error": "In our tests of r²SCAN on 200 measured infrared and Raman lines of 41 crystals, half of the frequencies were within 1.6% and nine in ten within 7%, soft ones worst, but no intensity was compared with a measurement."}, "notes": ["By symmetry, the optical modes are 20A2, seen in Raman spectra alone; and 26A1 + 20B1 + 27B2, seen in both Raman and infrared spectra.", "Only a few kinds of bond are examined in naming a mode's motion, so it may also stretch others.", "The lines are at their harmonic, transverse frequencies. Stability away from Γ wasn't calculated. Intensities are areas, averaged over directions and for a mole of the formula as it's written. A relative one has the largest as 100, and is null where symmetry forbids the line. Brackets give the direction of the field that is absorbed. Only the main shares of the kinetic energy are given.", "The remaining notes are on the crystal's structure and ground state.", "The gap in r²SCAN is typically 20 to 30% too narrow, by our tests."], "structure": {"cell": {"a": 9.85, "b": 10.883, "c": 7.03}, "sites": [["Na", "4a", 0, 0, 0], ["Na", "4b", 0.25, 0.0189, 0.3154], ["Na", "4b", 0.25, 0.2967, 0.4292], ["Y", "4b", 0.25, 0.2281, 0.9279], ["C", "4b", 0.25, 0.0129, 0.7019], ["C", "8c", 0.0016, 0.293, 0.7553], ["O", "4b", 0.25, 0.0116, 0.888], ["O", "4b", 0.25, 0.1183, 0.6208], ["O", "4b", 0.25, 0.4126, 0.1079], ["O", "8c", 0.0135, 0.191, 0.8434], ["O", "8c", 0.1099, 0.3586, 0.732], ["O", "8c", 0.1139, 0.1686, 0.1957]], "relaxed_in": "r²SCAN", "starting_structure": "a measured one from the Crystallography Open Database"}, "values": {"infrared_active_lines": 73, "strongest_line_cm-1": 1479, "its_intensity_km_per_mol": 2781, "total_intensity_km_per_mol": 10295, "highest_polar_longitudinal_frequency_cm-1": 1614, "lines": [{"frequency_cm-1": 80, "symmetry": "A2", "relative_intensity": null, "raman_active": true, "kinetic_energy": "O 61%, Na 18%", "motion": "shifts CO₃ groups"}, {"frequency_cm-1": 86, "symmetry": "A2", "relative_intensity": null, "raman_active": true, "kinetic_energy": "O 66%, Na 20%"}, {"frequency_cm-1": 88, "symmetry": "B2 (∥ b)", "relative_intensity": 0, "raman_active": true, "kinetic_energy": "Y 39%, O 34%, Na 22%"}, {"frequency_cm-1": 92, "symmetry": "B1 (∥ a)", "relative_intensity": 0, "raman_active": true, "kinetic_energy": "O 88%", "motion": "turns CO₃ groups"}, {"frequency_cm-1": 94, "symmetry": "A1 (∥ c)", "relative_intensity": 0, "raman_active": true, "kinetic_energy": "Y 44%, O 37%"}, {"frequency_cm-1": 122, "symmetry": "B1 (∥ a)", "relative_intensity": 2, "raman_active": true, "kinetic_energy": "Na 81%"}, {"frequency_cm-1": 126, "symmetry": "A2", "relative_intensity": null, "raman_active": true, "kinetic_energy": "Na 47%, O 33%, Y 16%"}, {"frequency_cm-1": 131, "symmetry": "B1 (∥ a)", "relative_intensity": 0, "raman_active": true, "kinetic_energy": "O 76%"}, {"frequency_cm-1": 134, "symmetry": "B2 (∥ b)", "relative_intensity": 0, "raman_active": true, "kinetic_energy": "O 78%, Na 19%", "motion": "turns CO₃ groups"}, {"frequency_cm-1": 142, "symmetry": "A1 (∥ c)", "relative_intensity": 0, "raman_active": true, "kinetic_energy": "Na 71%, O 18%"}, {"frequency_cm-1": 143, "symmetry": "A2", "relative_intensity": null, "raman_active": true, "kinetic_energy": "O 66%, Na 22%"}, {"frequency_cm-1": 146, "symmetry": "B2 (∥ b)", "relative_intensity": 0, "raman_active": true, "kinetic_energy": "Na 83%"}, {"frequency_cm-1": 151, "symmetry": "B1 (∥ a)", "relative_intensity": 1, "raman_active": true, "kinetic_energy": "Na 64%, O 32%"}, {"frequency_cm-1": 153, "symmetry": "A2", "relative_intensity": null, "raman_active": true, "kinetic_energy": "O 55%, Na 36%"}, {"frequency_cm-1": 159, "symmetry": "A1 (∥ c)", "relative_intensity": 2, "raman_active": true, "kinetic_energy": "O 48%, Na 39%"}, {"frequency_cm-1": 160, "symmetry": "A2", "relative_intensity": null, "raman_active": true, "kinetic_energy": "Na 60%, O 35%"}, {"frequency_cm-1": 165, "symmetry": "B1 (∥ a)", "relative_intensity": 0, "raman_active": true, "kinetic_energy": "O 65%, Na 22%"}, {"frequency_cm-1": 167, "symmetry": "B2 (∥ b)", "relative_intensity": 0, "raman_active": true, "kinetic_energy": "Na 70%, O 25%"}, {"frequency_cm-1": 170, "symmetry": "A1 (∥ c)", "relative_intensity": 1, "raman_active": true, "kinetic_energy": "Na 55%, O 28%"}, {"frequency_cm-1": 175, "symmetry": "B2 (∥ b)", "relative_intensity": 0, "raman_active": true, "kinetic_energy": "O 37%, Y 29%, Na 26%"}, {"frequency_cm-1": 175, "symmetry": "B1 (∥ a)", "relative_intensity": 3, "raman_active": true, "kinetic_energy": "Na 34%, Y 33%, O 27%"}, {"frequency_cm-1": 179, "symmetry": "A1 (∥ c)", "relative_intensity": 0, "raman_active": true, "kinetic_energy": "O 47%, Na 42%"}, {"frequency_cm-1": 181, "symmetry": "A2", "relative_intensity": null, "raman_active": true, "kinetic_energy": "O 83%", "motion": "turns CO₃ groups"}, {"frequency_cm-1": 181, "symmetry": "B1 (∥ a)", "relative_intensity": 0, "raman_active": true, "kinetic_energy": "Na 48%, O 43%"}, {"frequency_cm-1": 185, "symmetry": "A1 (∥ c)", "relative_intensity": 0, "raman_active": true, "kinetic_energy": "O 59%, Na 21%"}, {"frequency_cm-1": 192, "symmetry": "B2 (∥ b)", "relative_intensity": 0, "raman_active": true, "kinetic_energy": "Na 72%, O 18%"}, {"frequency_cm-1": 194, "symmetry": "B1 (∥ a)", "relative_intensity": 0, "raman_active": true, "kinetic_energy": "O 79%, Na 18%", "motion": "turns CO₃ groups"}, {"frequency_cm-1": 194, "symmetry": "B2 (∥ b)", "relative_intensity": 4, "raman_active": true, "kinetic_energy": "O 52%, Na 39%"}, {"frequency_cm-1": 201, "symmetry": "A1 (∥ c)", "relative_intensity": 7, "raman_active": true, "kinetic_energy": "O 38%, Y 30%, Na 27%"}, {"frequency_cm-1": 206, "symmetry": "A2", "relative_intensity": null, "raman_active": true, "kinetic_energy": "O 66%, Na 21%"}, {"frequency_cm-1": 207, "symmetry": "A1 (∥ c)", "relative_intensity": 0, "raman_active": true, "kinetic_energy": "O 46%, Na 31%, Y 16%"}, {"frequency_cm-1": 213, "symmetry": "B1 (∥ a)", "relative_intensity": 3, "raman_active": true, "kinetic_energy": "O 89%", "motion": "turns CO₃ groups"}, {"frequency_cm-1": 214, "symmetry": "B2 (∥ b)", "relative_intensity": 0, "raman_active": true, "kinetic_energy": "O 34%, Y 32%, Na 27%"}, {"frequency_cm-1": 218, "symmetry": "A2", "relative_intensity": null, "raman_active": true, "kinetic_energy": "O 86%", "motion": "turns CO₃ groups"}, {"frequency_cm-1": 221, "symmetry": "A1 (∥ c)", "relative_intensity": 3, "raman_active": true, "kinetic_energy": "O 55%, Na 39%"}, {"frequency_cm-1": 226, "symmetry": "A2", "relative_intensity": null, "raman_active": true, "kinetic_energy": "O 89%", "motion": "turns CO₃ groups"}, {"frequency_cm-1": 226, "symmetry": "B2 (∥ b)", "relative_intensity": 0, "raman_active": true, "kinetic_energy": "O 64%, Na 29%"}, {"frequency_cm-1": 229, "symmetry": "B1 (∥ a)", "relative_intensity": 3, "raman_active": true, "kinetic_energy": "Na 48%, O 43%"}, {"frequency_cm-1": 232, "symmetry": "A1 (∥ c)", "relative_intensity": 0, "raman_active": true, "kinetic_energy": "O 85%"}, {"frequency_cm-1": 235, "symmetry": "B2 (∥ b)", "relative_intensity": 0, "raman_active": true, "kinetic_energy": "O 59%, Na 36%"}, {"frequency_cm-1": 238, "symmetry": "A2", "relative_intensity": null, "raman_active": true, "kinetic_energy": "O 66%, Na 26%"}, {"frequency_cm-1": 243, "symmetry": "B1 (∥ a)", "relative_intensity": 2, "raman_active": true, "kinetic_energy": "O 86%", "motion": "turns CO₃ groups"}, {"frequency_cm-1": 251, "symmetry": "B2 (∥ b)", "relative_intensity": 0, "raman_active": true, "kinetic_energy": "O 49%, Na 28%, Y 16%"}, {"frequency_cm-1": 252, "symmetry": "A1 (∥ c)", "relative_intensity": 1, "raman_active": true, "kinetic_energy": "O 53%, Na 24%, Y 15%", "motion": "stretches Y–O"}, {"frequency_cm-1": 257, "symmetry": "B2 (∥ b)", "relative_intensity": 6, "raman_active": true, "kinetic_energy": "O 63%, Na 17%", "motion": "shifts CO₃ groups"}, {"frequency_cm-1": 262, "symmetry": "A1 (∥ c)", "relative_intensity": 5, "raman_active": true, "kinetic_energy": "Na 51%, O 41%"}, {"frequency_cm-1": 268, "symmetry": "B1 (∥ a)", "relative_intensity": 12, "raman_active": true, "kinetic_energy": "O 52%, Na 26%"}, {"frequency_cm-1": 275, "symmetry": "A1 (∥ c)", "relative_intensity": 3, "raman_active": true, "kinetic_energy": "O 68%, Na 18%", "motion": "stretches Y–O"}, {"frequency_cm-1": 278, "symmetry": "A2", "relative_intensity": null, "raman_active": true, "kinetic_energy": "Y 48%, Na 25%, O 22%"}, {"frequency_cm-1": 283, "symmetry": "B2 (∥ b)", "relative_intensity": 9, "raman_active": true, "kinetic_energy": "O 48%, Na 40%"}, {"frequency_cm-1": 293, "symmetry": "B1 (∥ a)", "relative_intensity": 0, "raman_active": true, "kinetic_energy": "O 83%"}, {"frequency_cm-1": 298, "symmetry": "A1 (∥ c)", "relative_intensity": 0, "raman_active": true, "kinetic_energy": "O 62%, Na 24%", "motion": "stretches Y–O"}, {"frequency_cm-1": 303, "symmetry": "B2 (∥ b)", "relative_intensity": 2, "raman_active": true, "kinetic_energy": "O 60%, Na 18%, Y 16%"}, {"frequency_cm-1": 315, "symmetry": "B2 (∥ b)", "relative_intensity": 0, "raman_active": true, "kinetic_energy": "O 51%, Na 38%"}, {"frequency_cm-1": 318, "symmetry": "A2", "relative_intensity": null, "raman_active": true, "kinetic_energy": "O 93%", "motion": "turns CO₃ groups"}, {"frequency_cm-1": 324, "symmetry": "B2 (∥ b)", "relative_intensity": 0, "raman_active": true, "kinetic_energy": "O 74%", "motion": "stretches Y–O"}, {"frequency_cm-1": 355, "symmetry": "A1 (∥ c)", "relative_intensity": 0, "raman_active": true, "kinetic_energy": "O 74%, Na 21%"}, {"frequency_cm-1": 679, "symmetry": "B1 (∥ a)", "relative_intensity": 0, "raman_active": true, "kinetic_energy": "O 92%", "motion": "bends CO₃ groups"}, {"frequency_cm-1": 680, "symmetry": "B2 (∥ b)", "relative_intensity": 0, "raman_active": true, "kinetic_energy": "O 93%", "motion": "bends CO₃ groups"}, {"frequency_cm-1": 683, "symmetry": "A1 (∥ c)", "relative_intensity": 0, "raman_active": true, "kinetic_energy": "O 93%", "motion": "bends CO₃ groups"}, {"frequency_cm-1": 690, "symmetry": "B2 (∥ b)", "relative_intensity": 0, "raman_active": true, "kinetic_energy": "O 93%", "motion": "bends CO₃ groups"}, {"frequency_cm-1": 690, "symmetry": "A2", "relative_intensity": null, "raman_active": true, "kinetic_energy": "O 92%", "motion": "bends CO₃ groups"}, {"frequency_cm-1": 697, "symmetry": "A1 (∥ c)", "relative_intensity": 0, "raman_active": true, "kinetic_energy": "O 92%", "motion": "bends CO₃ groups"}, {"frequency_cm-1": 730, "symmetry": "B1 (∥ a)", "relative_intensity": 1, "raman_active": true, "kinetic_energy": "O 91%", "motion": "bends CO₃ groups"}, {"frequency_cm-1": 732, "symmetry": "A2", "relative_intensity": null, "raman_active": true, "kinetic_energy": "O 91%", "motion": "bends CO₃ groups"}, {"frequency_cm-1": 736, "symmetry": "A1 (∥ c)", "relative_intensity": 0, "raman_active": true, "kinetic_energy": "O 91%", "motion": "bends CO₃ groups"}, {"frequency_cm-1": 738, "symmetry": "B2 (∥ b)", "relative_intensity": 0, "raman_active": true, "kinetic_energy": "O 92%", "motion": "bends CO₃ groups"}, {"frequency_cm-1": 744, "symmetry": "B2 (∥ b)", "relative_intensity": 0, "raman_active": true, "kinetic_energy": "O 92%", "motion": "bends CO₃ groups"}, {"frequency_cm-1": 751, "symmetry": "A1 (∥ c)", "relative_intensity": 0, "raman_active": true, "kinetic_energy": "O 92%", "motion": "bends CO₃ groups"}, {"frequency_cm-1": 837, "symmetry": "B1 (∥ a)", "relative_intensity": 1, "raman_active": true, "kinetic_energy": "C 79%, O 21%", "motion": "bends CO₃ groups"}, {"frequency_cm-1": 842, "symmetry": "A2", "relative_intensity": null, "raman_active": true, "kinetic_energy": "C 78%, O 22%", "motion": "bends CO₃ groups"}, {"frequency_cm-1": 845, "symmetry": "A2", "relative_intensity": null, "raman_active": true, "kinetic_energy": "C 78%, O 22%", "motion": "bends CO₃ groups"}, {"frequency_cm-1": 846, "symmetry": "A1 (∥ c)", "relative_intensity": 3, "raman_active": true, "kinetic_energy": "C 78%, O 22%", "motion": "bends CO₃ groups"}, {"frequency_cm-1": 855, "symmetry": "B1 (∥ a)", "relative_intensity": 0, "raman_active": true, "kinetic_energy": "C 78%, O 22%", "motion": "bends CO₃ groups"}, {"frequency_cm-1": 856, "symmetry": "B2 (∥ b)", "relative_intensity": 2, "raman_active": true, "kinetic_energy": "C 77%, O 22%", "motion": "bends CO₃ groups"}, {"frequency_cm-1": 1082, "symmetry": "B2 (∥ b)", "relative_intensity": 0, "raman_active": true, "kinetic_energy": "O 99%", "motion": "stretches C–O symmetrically"}, {"frequency_cm-1": 1082, "symmetry": "A1 (∥ c)", "relative_intensity": 0, "raman_active": true, "kinetic_energy": "O 99%", "motion": "stretches C–O symmetrically"}, {"frequency_cm-1": 1097, "symmetry": "B1 (∥ a)", "relative_intensity": 0, "raman_active": true, "kinetic_energy": "O 99%", "motion": "stretches C–O symmetrically"}, {"frequency_cm-1": 1100, "symmetry": "A2", "relative_intensity": null, "raman_active": true, "kinetic_energy": "O 99%", "motion": "stretches C–O symmetrically"}, {"frequency_cm-1": 1107, "symmetry": "B2 (∥ b)", "relative_intensity": 0, "raman_active": true, "kinetic_energy": "O 100%", "motion": "stretches C–O symmetrically"}, {"frequency_cm-1": 1107, "symmetry": "A1 (∥ c)", "relative_intensity": 0, "raman_active": true, "kinetic_energy": "O 100%", "motion": "stretches C–O symmetrically"}, {"frequency_cm-1": 1409, "symmetry": "B2 (∥ b)", "relative_intensity": 0, "raman_active": true, "kinetic_energy": "C 72%, O 28%", "motion": "stretches C–O antisymmetrically"}, {"frequency_cm-1": 1413, "symmetry": "A1 (∥ c)", "relative_intensity": 31, "raman_active": true, "kinetic_energy": "C 72%, O 28%", "motion": "stretches C–O antisymmetrically"}, {"frequency_cm-1": 1429, "symmetry": "A2", "relative_intensity": null, "raman_active": true, "kinetic_energy": "C 73%, O 27%", "motion": "stretches C–O antisymmetrically"}, {"frequency_cm-1": 1436, "symmetry": "B1 (∥ a)", "relative_intensity": 77, "raman_active": true, "kinetic_energy": "C 73%, O 27%", "motion": "stretches C–O antisymmetrically"}, {"frequency_cm-1": 1457, "symmetry": "A1 (∥ c)", "relative_intensity": 0, "raman_active": true, "kinetic_energy": "C 71%, O 28%", "motion": "stretches C–O antisymmetrically"}, {"frequency_cm-1": 1477, "symmetry": "A2", "relative_intensity": null, "raman_active": true, "kinetic_energy": "C 72%, O 28%", "motion": "stretches C–O antisymmetrically"}, {"frequency_cm-1": 1479, "symmetry": "B2 (∥ b)", "relative_intensity": 100, "raman_active": true, "kinetic_energy": "C 72%, O 28%", "motion": "stretches C–O antisymmetrically"}, {"frequency_cm-1": 1485, "symmetry": "A1 (∥ c)", "relative_intensity": 7, "raman_active": true, "kinetic_energy": "C 73%, O 27%", "motion": "stretches C–O antisymmetrically"}, {"frequency_cm-1": 1505, "symmetry": "A1 (∥ c)", "relative_intensity": 30, "raman_active": true, "kinetic_energy": "C 73%, O 27%", "motion": "stretches C–O antisymmetrically"}, {"frequency_cm-1": 1513, "symmetry": "B1 (∥ a)", "relative_intensity": 27, "raman_active": true, "kinetic_energy": "C 73%, O 27%", "motion": "stretches C–O antisymmetrically"}, {"frequency_cm-1": 1517, "symmetry": "B2 (∥ b)", "relative_intensity": 2, "raman_active": true, "kinetic_energy": "C 72%, O 28%", "motion": "stretches C–O antisymmetrically"}, {"frequency_cm-1": 1586, "symmetry": "B2 (∥ b)", "relative_intensity": 7, "raman_active": true, "kinetic_energy": "C 72%, O 28%", "motion": "stretches C–O antisymmetrically"}]}, "ground_state": {"method": "r²SCAN", "program": "dft", "energy_above_hull_meV_per_atom": 0, "magnetic_order": "none"}, "notes_on_the_results": {"notes": ["The Born charges, as means over directions and each element's atoms, are 1.12 for Na, 3.73 for Y, 2.11 for C and −1.49 for O. A line's dipole needn't follow from the mean Born charges, since their principal values run from 0.26 to 3.77 for C and from −3.41 to −0.62 for O."]}, "run_times": {"this_property": ["r²SCAN DFPT Γ-point phonons, permittivity and Born charges with their ground state (32 atoms, 32 k-points, further k-points of its own for the field's response): 66 s on 16 vCPUs (AMD EPYC)."]}}